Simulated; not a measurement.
{"material": "amorphous W₇₀N₃₀", "nominal_atomic_percent": {"N": 30, "W": 70}, "how_its_cells_were_made": "The learned potential PET-MAD-S 1.6 cooled 6 melts of about 100 atoms (starting temperature 4200 to 4500 K) at 92 to 99 K/ps, with its pressure corrected to DFT's, to 45% of their starting temperature, and then to 300 K in a few ps. VASP, in r²SCAN at one k-point, without spin, then relaxed each glass's atoms and volume at 0 K. Springs keep nitrogen atoms from pairing while a cell is hot, so a real melt might lose that nitrogen as gas. So fast a quench leaves more disorder than a real glass has, and the composition may really crystallise or unmix.", "cell": "Number 6 of 6. One cell's values scatter about the glass's.", "atoms_in_the_cell": {"N": 30, "W": 70}, "structure": {"method": "A learned potential's quench, relaxed in r²SCAN by VASP.", "cubic_cell_side_angstrom": 11.084, "positions_angstrom": {"N": [[3.67, 8.99, 9.24], [5.32, 7.23, 4.05], [9.6, 4.21, 2.66], [1.99, 7.52, 6.0], [0.37, 9.53, 10.59], [8.03, 7.81, 2.97], [6.09, 9.92, 3.97], [9.21, 10.0, 1.78], [2.61, 10.07, 5.17], [0.45, 0.16, 8.25], [5.95, 2.48, 9.61], [9.05, 5.66, 8.76], [6.61, 6.2, 10.07], [5.21, 7.51, 0.73], [4.07, 0.98, 8.88], [7.3, 8.81, 10.64], [6.79, 11.07, 1.71], [8.81, 2.23, 8.27], [7.98, 2.56, 4.58], [6.5, 0.24, 7.69], [9.07, 6.0, 4.82], [0.18, 9.73, 3.69], [4.3, 8.55, 6.62], [9.15, 10.71, 9.75], [8.34, 10.7, 5.65], [6.82, 5.07, 2.27], [9.09, 6.5, 0.45], [1.3, 7.29, 9.4], [1.15, 4.9, 2.21], [9.09, 4.03, 10.95]], "W": [[4.67, 5.75, 10.92], [1.88, 5.47, 10.11], [8.36, 5.89, 6.89], [6.19, 4.46, 9.04], [6.01, 4.89, 6.45], [3.3, 1.46, 1.25], [3.52, 2.62, 3.68], [0.18, 9.09, 1.72], [1.7, 6.87, 1.6], [9.97, 2.68, 4.16], [7.58, 1.52, 2.82], [1.34, 2.38, 5.36], [10.94, 6.33, 8.28], [5.5, 8.14, 9.77], [2.24, 1.26, 8.18], [10.36, 4.45, 6.1], [3.66, 3.72, 6.01], [10.73, 7.52, 10.71], [5.24, 5.11, 3.77], [1.17, 10.43, 6.56], [1.58, 5.54, 6.16], [2.72, 7.7, 7.91], [9.97, 7.89, 4.01], [3.65, 0.76, 5.64], [8.06, 3.02, 6.6], [5.64, 9.5, 1.07], [4.7, 10.28, 7.77], [5.1, 0.46, 3.02], [3.9, 2.97, 9.98], [10.21, 10.92, 5.14], [5.36, 1.98, 7.57], [1.46, 3.71, 8.09], [10.56, 1.79, 7.06], [4.41, 9.18, 4.61], [1.15, 2.66, 2.46], [4.17, 7.26, 2.35], [7.97, 2.64, 10.07], [8.49, 8.3, 1.15], [1.78, 8.23, 4.06], [2.17, 8.75, 10.67], [0.03, 8.1, 6.4], [2.49, 5.14, 3.8], [1.11, 0.24, 0.53], [9.93, 2.54, 1.13], [6.11, 7.77, 7.22], [8.05, 9.81, 3.64], [10.69, 5.05, 0.85], [10.61, 1.22, 9.68], [5.96, 1.29, 0.28], [7.27, 7.17, 4.78], [7.46, 5.13, 0.43], [3.98, 10.77, 10.44], [10.9, 5.51, 3.71], [6.42, 0.01, 5.62], [8.26, 7.36, 9.36], [1.85, 0.11, 3.57], [7.44, 10.02, 8.87], [3.96, 6.7, 5.62], [8.47, 8.86, 6.57], [5.64, 3.34, 1.81], [3.12, 4.28, 1.35], [1.23, 2.86, 10.79], [8.46, 0.41, 0.35], [7.88, 4.49, 3.92], [10.08, 3.88, 9.0], [10.27, 0.39, 2.63], [3.83, 5.36, 8.19], [5.93, 2.52, 4.81], [10.33, 9.47, 8.76], [3.13, 9.64, 1.92]]}}, "density": {"method": "The volume that VASP's r²SCAN gave after the learned potential's quench.", "known_error": "Against 31 measured amorphous metals it was 3% high on average, and its root-mean-square error in a change was 9%.", "g_per_cm3": 16.2}, "resistivity": {"method": "Calculated by the Kubo–Greenwood formula, in r²SCAN without spin, by our plane-wave PAW DFT code, at 500 eV on a shifted 3×3×3 mesh. The formula's delta function is broadened to a half-width of 0.1 eV at 1/e of its height. The conductivity is averaged over the axes. The structure is VASP's relaxed one, with no thermal motion, so the temperature enters only by the Fermi function. Spin–orbit coupling, localisation beyond the cell, and a real sample's impurities, voids and surfaces are left out.", "known_error": "It narrowly missed our bar on 93 measured amorphous metals with under 40% of Mn, Fe and Co. It was about 10% low on average, and the root-mean-square error of the logarithm was 26% (32% among films), against 53% for one constant. By a split made afterwards, the 71 that are based on transition metals give 21% against 28%, with 83% of clearly different pairs in the right order, where our bar is 85%. All ten that measure over 300 µΩ cm came out at 0.4 to 0.7 of that. Only one of the 93 held nitrogen, and none was a boride or phosphide of an early transition metal.", "cautions": ["Some of these results are doubtful; see the notes after them."], "at_300_k_microohm_cm": 207.0, "at_other_broadenings_microohm_cm": {"0.05 eV": 246.0, "0.2 eV": 189.0, "0.4 eV": 178.0}, "notes_on_the_results": {"cautions": ["In this cell, the program found no broadening at which the conductivity is level at 300 K.", "The ten checked alloys that were calculated at over 200 µΩ cm came out at 0.5 to 1.4 of their measured values, and mostly too low."]}}, "density_of_states": {"method": "Our sums over the same levels, in r²SCAN without spin, by our plane-wave PAW DFT code, each broadened by exp(−x²/s²) with s = 0.15 eV, and counting both spins.", "known_error": "It wasn't checked against measurements. A measured Sommerfeld coefficient is larger than the bare one, by the electrons' coupling to vibrations and spins.", "at_the_fermi_level_per_ev_and_atom": 0.45}, "run_times": ["r²SCAN ground state and Kubo–Greenwood sums in our DFT code (100 atoms): 173 s on 16 vCPUs (AMD EPYC)."]}